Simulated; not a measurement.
{"formula": "NpO2F2", "space_group": "R-3m", "property": "electric field gradients and quadrupole couplings", "method": {"name": "r²SCAN+rVV10", "program": "dft", "known_error": "In our tests on 74 crystals, none a known magnet or with a U, 83 quadrupole couplings lay typically 10% from the measured ones, but small ones can be far off, and in four salts with nearly degenerate d orbitals Fe's Mössbauer splittings were mostly 1.6 to 3 times too large."}, "notes": ["The gradients are for atoms at rest. Vzz is the tensor's principal value of largest size. A coupling is the size of eQVzz/h, for the isotope's tabulated quadrupole moment Q (Stone, IAEA, INDC(NDS)-0833, 2021).", "Spin–orbit coupling is left out, which can move the gradients at and beside Np. In our tests it moved some heavy elements' by next to nothing, and Bi's in Bi₂Se₃ by over half.", "The gradients are those of the magnetic state, whose order, uneven filling of the orbitals or slight distortion can give a site a gradient or an asymmetry that the structure's symmetry forbids. Where it makes a site's atoms differ, the largest is given. An NQR line leaves out the hyperfine field of that order, which would split it.", "The remaining notes are on the crystal's structure and ground state.", "A partly filled 5f shell has several states in r²SCAN, and a calculation can end in one that is up to 0.1 eV per atom above the lowest, with another gap and another ranking of the magnetic orders.", "The ground state's moments on neptunium are the spins alone, without the orbital moments that spin–orbit coupling brings. The real moments on neptunium, and their order, may be quite different, or they may vanish.", "r²SCAN puts the filled 5f levels of neptunium too high and the empty ones too low, so the real gap may be much wider than r²SCAN's, as it was by 1.5 to 2 eV in our tests of three dioxides.", "r²SCAN+rVV10 can choose the wrong magnetic order, or give one to a crystal that really has none."], "caution": "The crystal's structure or ground state is in some doubt; see the notes after the results.", "values": {"sites": {"Np": {"Vzz_1e21_V_per_m2": null}, "O": {"Vzz_1e21_V_per_m2": 1.2, "asymmetry": 0.0, "Vzz_axis": "along c (towards a neighbouring Np)", "isotope": "17O", "quadrupole_coupling_size_MHz": 0.741, "highest_NQR_line_MHz": 0.222}, "F": {"Vzz_1e21_V_per_m2": -4.31, "asymmetry": 0.0}}}, "structure": {"cell": {"a": 4.183, "c": 15.031}, "sites": [["Np", "3a", 0, 0, 0], ["O", "6c", 0, 0, 0.1159], ["F", "6c", 0, 0, 0.3379]], "relaxed_in": "r²SCAN+rVV10", "starting_structure": "a calculated one from the Materials Project"}, "ground_state": {"method": "r²SCAN+rVV10", "program": "dft", "energy_above_hull_meV_per_atom": null, "magnetic_order": "ferromagnetic", "kind_of_order_is_decided_in_this_method": false}, "notes_on_the_results": {"notes": ["In 10²¹ V/m², Vzz comes out as +130 (asymmetry 0.00) at Np. That isn't given as a value, since the f shell may be partly filled, and this calculation can't be relied on for which of its orbitals are filled.", "By Löwdin's projections, O's p orbital along the axis of Vzz holds 1.44 electrons, and the two across it 1.47 each on average. These counts move charge from anions to cations, so they compare only between sites with like neighbours, and to about 0.03 electron. In our tests an imbalance of under 0.2 electron followed the gradient poorly.", "The remaining notes are on the crystal's structure and ground state.", "The magnetic order is undecided, since the lowest states are too close to rank with confidence.", "The gap can differ in other magnetic orders that lie close in energy.", "The f electrons can settle in several states here, and a plain start needn't reach the lowest. So after a first relaxation and search of the magnetic orders, the DFT code searched for it, on coarse settings and with no symmetry imposed. The r²SCAN+rVV10 structure and order were then found again, starting from that search's orbitals. A lower state may still exist, as in a larger cell. The crystal isn't compared with competing phases, since their orbitals weren't searched in that way. The ground state wasn't run with spin–orbit coupling."]}, "run_times": {"this_property": ["r²SCAN+rVV10 single point with electric field gradients (5 atoms, 784 k-points, spin-polarised): 3.9 min on 4 vCPUs (Intel Xeon).", "r²SCAN+rVV10 single point (5 atoms, 784 k-points, spin-polarised): 3.4 min on 4 vCPUs (Intel Xeon).", "Together these used 29 vCPU-minutes."]}}